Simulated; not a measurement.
{"formula": "AgPt2S3", "space_group": "P-3m1", "property": "refractive index and optical absorption", "method": {"name": "r²SCAN by independent particles, moved to HSE06's gap, without excitons, local fields, phonons or spin–orbit coupling", "program": "dft", "known_error": "In our tests on 54 crystals with direct gaps over 1.2 eV, it missed the refractive index measured below the gap by 3% on average, while Abbe numbers were about a quarter too high, and absorption near the edge was often only half the measured."}, "notes": ["If p, d or f levels of Pt form a band edge, spin–orbit coupling mixes them, which can brighten a weak or forbidden transition, though not one that parity forbids, and can shrink the spread between polarisations.", "The onsets share the error of HSE06's gap. In our tests on nine compounds of Pd, Pt or Ir without moments, none an oxide, fluoride or chloride, HSE06 missed the measured gap by 0.3 eV on average, either way.", "Coordinates of k are in the reciprocal axes of the conventional cell.", "The remaining notes are on the crystal's structure and ground state.", "r²SCAN puts Cu's and Ag's filled d levels too high, so such a compound's gap is typically 0.6 to 1.1 eV too narrow, and can close."], "caution": "Some of these results are doubtful; see the notes after them.", "values": {"refractive_index_at_long_wavelengths": 3.95, "electronic_permittivity": 15.6, "refractive_index_at_589_nm": 3.39, "refractive_index_at_589_nm_by_polarisation": {"across c": 3.34, "along c": 3.67}, "birefringence_at_long_wavelengths": 0.917, "birefringence_at_589_nm": 0.33, "abbe_number": null, "onset_of_direct_absorption_at_1_per_μm_eV": 1.33, "onset_above_band_gap_eV": 0.4, "onset_of_direct_absorption_at_10_per_μm_eV": 1.44, "direct_absorption_at_589_nm_per_μm": 39, "efficiency_of_an_ideal_solar_cell_0.5_μm_thick_by_direct_absorption_percent": 21.0}, "structure": {"cell": {"a": 7.096, "c": 5.154}, "sites": [["Ag", "2d", "1/3", "2/3", 0.3771], ["Pt", "1a", 0, 0, 0], ["Pt", "3e", 0.5, 0, 0], ["S", "6i", 0.1727, 0.8273, 0.7713]], "relaxed_in": "r²SCAN", "starting_structure": "a guess, made by putting other elements into a structure that a learned potential had relaxed, and scaling its cell"}, "ground_state": {"method": "r²SCAN", "program": "dft", "energy_above_hull_meV_per_atom": 0, "magnetic_order": "none"}, "notes_on_the_results": {"notes": ["Every transition is moved up by 0.58 eV, which makes the least direct gap 1.24 eV, as in HSE06. The band gap in HSE06 is 0.94 eV, and without phonons nothing is absorbed between the two.", "The transition across r²SCAN's least direct gap, at a point near k = (0.47, 0, 0.05), is forbidden or nearly so: its Kane energy 2|p|²/m is under 0.01 eV. The first transition at that point whose mean Kane energy is 1 eV or more lies 0.26 eV higher.", "Some polarisation reaches 1 per μm at 1.32 eV, and at 1.42 eV all of them do, a spread of 0.10 eV. By axis, it is first reached at 1.32 eV across c and 1.42 eV along c.", "Up to 8 eV, the mean ε₂, smoothed by 0.1 eV, has peaks of 20 at 1.7 eV and 16 at 3.1 eV.", "Light of 589 nm lies above the direct gap, so the index there is the real part of a complex one, which we haven't tested and which can change fast with the wavelength. The mean index doesn't rise from 656 nm to 486, where it is 3.84 and 3.54, so it has no Abbe number.", "Sunlight (AM1.5G) offers 51.6 mA/cm² above the band gap of 0.94 eV, of which a film 500 nm thick on a mirror, with no reflection at its front, absorbs 35.7 by direct transitions. With only the radiative loss of a perfect absorber with that gap, a film's efficiency would be 21.0%. With so indirect a gap a real film also absorbs with a phonon's help, as silicon does, and could be far more efficient.", "Spin–orbit coupling, which is left out, narrows the least direct gap by 0.19 eV, and may move the onsets by as much."]}, "run_times": {"this_property": ["HSE06 single point with band energies (12 atoms, 72 k-points, bands at 5 k-points): 42 s on 16 vCPUs (AMD EPYC).", "HSE06 single point (12 atoms, 72 k-points): 19 s on 16 vCPUs (AMD EPYC).", "r²SCAN single point with independent-particle optics (12 atoms, 175 k-points, 138 bands, k·p interpolation between the k-points): 69 s on 4 vCPUs (AMD EPYC).", "r²SCAN single point with independent-particle optics (12 atoms, 175 k-points, 1 k-point for the optics, 37 empty bands): 18 s on 4 vCPUs (AMD EPYC).", "Together these used 22 vCPU-minutes."]}}